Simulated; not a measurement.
{"subject": "4H-SiC with Mg on 6.25% of the Si sites (3.0×10²¹ cm⁻³)", "series": ["Dopants on 6.25% of the Si sites of 4H-SiC (3.0×10²¹ cm⁻³)", "Mg on Si in 4H-SiC"], "host": {"name": "4H-SiC", "space_group": "P6_3mc", "conventional_vectors_ang": {"a": [1.539, -2.665, 0.0], "b": [-3.078, 0.0, 0.0], "c": [0.0, 0.0, -10.077]}, "about": "Its lattice was relaxed beforehand in our DFT code, with r²SCAN.", "conduction_edge_at": "M", "valence_edge_at": "Γ"}, "cell": {"about": "One neutral dopant in a periodic cell with the undoped lattice, so the dopants form an ordered array, all of them substitutional, with no pairs, clusters or compensating defects. It doesn't show whether so much can be dissolved, or how much of it would be active in a real sample. In particular, one neutral dopant can't form a negative DX centre by taking another's electron.", "formula": "Si15C16Mg", "nearest_dopants_apart_ang": 6.2, "vectors_ang": [[6.156, 0.0, 0.0], [-3.078, 5.331, 0.0], [0.0, 0.0, 10.077]]}, "structure": {"method": "r²SCAN in VASP 6.6.1 (our patched build), on a k-mesh of 4×4×4, shifted off Γ, with our own optimiser. PBEsol first relaxed 12 starts with no symmetry in a cell of 72 atoms: the dopant on each of the 2 distinct sites, and on the best one or two, with its neighbours moved out or in, with a bond broken in either of two ways, and shaken. r²SCAN then relaxed the lowest few there, each with the symmetry that it nearly had, and the best once more with no symmetry and a bond stretched. The lowest, and up to three others that might be lower at this concentration, were then relaxed in this cell. A form with less symmetry is taken only if it's lower by about 0.03 eV. In r²SCAN, a dopant whose valence differs from the replaced atom's began with a moment, and unless one is given lost it, or was lower without it. A hybrid's own relaxation, which wasn't run, might trap a carrier that this leaves free.", "site": "Si 2a, beside 4 C (quasi-cubic)", "point_group": "3m", "keeps_the_site's_symmetry": true, "dopant's_move_ang": 0.02, "bonds_ang": ["C 2.075", "C 2.087", "C 2.087", "C 2.087"], "moment_bohr_magnetons": 2.0, "the_replaced_atom's_bonds_ang": ["C 1.883", "C 1.883", "C 1.883", "C 1.889"], "atoms_near_the_dopant_ang": ["Mg 0.000 0.000 0.000", "C 0.000 0.000 2.075", "C 0.000 -1.972 -0.685", "C -1.707 0.986 -0.685", "C 1.708 0.986 -0.685"], "other_forms": [{"energy_over_it_eV": 0.08, "site": "Si 2b, beside 4 C (hexagonal)", "point_group": "3m", "keeps_the_site's_symmetry": true, "dopant's_move_ang": 0.02, "bonds_ang": ["C 2.063", "C 2.086", "C 2.086", "C 2.086"], "moment_bohr_magnetons": 1.99}], "notes": ["Another site or form lies close, and the other methods might prefer it."]}, "lattice_strain": {"method": "r²SCAN in VASP 6.6.1 (our patched build): the doped cell's stress, less the undoped cell's and corrected for the plane waves' cutoff and the forces left on its atoms, over the host's stiffness. This is the strain that would free the cell, to first order, averaged over the dopant's orientations. It includes the free carriers' own effect. The bands below are at the undoped lattice, and the gap's further change is the undoped host's under this strain, in r²SCAN.", "known_error": "Against measured lattices, for 17 dopants in Si, Ge, diamond, GaAs, GaSb and two oxides, the median error in the strain over the dopants' density was 0.25 Å³, or 9%, with every sign right, which passed our check. In those oxides, Nb's in SrTiO₃ was 1% too large, and Sn's in In₂O₃ 37% too small. It has no layered host.", "mean_linear_strain_percent": 0.705, "by_axis_percent": {"across c": 0.613, "along c": 0.89}, "linear_strain_over_the_dopants'_density_ang3": 2.33, "gap's_further_change_eV": -0.027}, "bands": {"method": "Each method is a self-consistent run in VASP 6.6.1 (our patched build) on the structure above, with a Gaussian smearing of 0.08 eV and no spin–orbit coupling. Our own script unfolds its orbitals by projecting them on the host's Bloch states. A doped cell's band edge is where most of the weight of the host's edge state has gone, so the dopant's own states may lie in the gap beyond it. Where the dopant splits degenerate states, an edge or valley is the mean of those that fold onto one k-point of the cell. Changes are from the same cell with no dopant, and an edge's own shift is against the mean potential at the cores of the host's atoms beyond the dopant's neighbours. A share on an atom is that of the weight within all the atoms' spheres. Carriers count as free where over half of their orbital (or 35%, if that gives a whole number of them) lies on the host's few states nearest the edge, or nearly all on its nearest dozen, and the edge itself holds some. Two filled orbitals that share one such state evenly count as one. The plane waves reach 430 eV, with the PAW files C_GW, Mg_GW and Si_GW. Levels are from the doped cell's valence edge, and their ranges are over the k-points that were run. The dopant's own are the states with over a quarter of their weight on it, within the energies that were looked at. For these levels, an edge that isn't well defined is taken as the undoped cell's, aligned by the potential at the cores, or, in a cell with no free carriers or partly filled band, as its lowest empty level, if that is higher.", "known_error": "Which of a dopant's carriers are bound, and its own levels, weren't checked against measurements, and one dopant in a cell can't be a mixture of charge states. Mo on 6.25% of In₂O₃'s In sites has no free electrons here in HSE06, though measured Mo-doped films have 2 to 5×10²⁰ cm⁻³. In our tests on F in ZnO and Al in Si, a cutoff of 620 eV with finer grids moved the meta-GGAs' change of gap, Fermi level and mass by at most 1%. For Al in 54 atoms of Si, a finer k-mesh moved HSE06's by 3%, 1% and under 1%. The array's shape matters. For 147 dopants in two shapes of cell, scaled to one concentration, r²SCAN's change of gap differed by a median of 0.012 eV (28% of it), and for one in ten by over 0.04 eV, or more than its own size.", "HSE06, a screened hybrid": {"k_mesh": "3×3×3, through Γ", "spin": "It was started with a moment, and the array's moments are all parallel. An edge's level is the two spins' mean.", "outcome": "It gives no free carriers.", "moment_bohr_magnetons": {"cell": 2.0, "in_the_dopant's_sphere": 0.09, "in_its_neighbours'": 0.98}, "undoped_gap_eV": 3.137, "conduction_edge": {"shift_eV": 0.107, "weight_kept_percent": 97, "on_the_dopant_percent": 1.1, "split_in_the_minority_spin_between": [{"shift_eV": -0.016, "weight_percent": 59}, {"shift_eV": 0.323, "weight_percent": 37}], "minority_spin_over_majority_eV": 0.018}, "valence_edge": {"note": "It isn't well defined, since the dopant spreads its weight over levels that lie well apart.", "split_in_the_minority_spin_between": [{"shift_eV": -0.164, "weight_percent": 73}, {"shift_eV": 2.179, "weight_percent": 19}]}, "gap_between_the_cell's_filled_and_empty_bands_at_the_k_points_run_eV": 0.33, "impurity_bands_in_the_gap": [{"spin": "minority", "range_at_its_few_k_points_eV": [0.68, 2.18], "on_the_dopant_percent": 10, "on_its_neighbours_percent": 62, "can_hold_electrons": 1}, {"spin": "minority", "range_at_its_few_k_points_eV": [1.21, 2.18], "on_the_dopant_percent": 9, "on_its_neighbours_percent": 69, "can_hold_electrons": 1}], "energies_looked_at_eV": [-1.1, 6.7], "notes": ["Its k-mesh is too coarse to give a wide band's mean level or filling, and may part one such band into several entries."]}, "r²SCAN, a meta-GGA": {"k_mesh": "6×6×6, shifted off Γ", "spin": "It was started with a moment, and the array's moments are all parallel. An edge's level is the two spins' mean.", "outcome": "It gives no free carriers.", "moment_bohr_magnetons": {"cell": 2.0, "in_the_dopant's_sphere": 0.08, "in_its_neighbours'": 0.98}, "undoped_gap_eV": 2.605, "conduction_edge": {"shift_eV": 0.116, "weight_kept_percent": 97, "on_the_dopant_percent": 0.9, "split_in_the_minority_spin_between": [{"shift_eV": -0.006, "weight_percent": 60}, {"shift_eV": 0.349, "weight_percent": 30}], "minority_spin_over_majority_eV": 0.019}, "valence_edge": {"note": "It isn't well defined, since the dopant spreads its weight over levels that lie well apart.", "split_in_the_majority_spin_between": [{"shift_eV": -0.293, "weight_percent": 27}, {"shift_eV": 0.074, "weight_percent": 68}]}, "gap_between_the_cell's_filled_and_empty_bands_at_the_k_points_run_eV": 0.025, "impurity_bands_in_the_gap": [{"spin": "minority", "mean_eV": 0.66, "range_eV": [0.28, 1.56], "filled_percent": 1, "on_the_dopant_percent": 9, "on_its_neighbours_percent": 61, "can_hold_electrons": 1}, {"spin": "minority", "mean_eV": 1.24, "range_eV": [0.69, 1.56], "filled_percent": 0, "on_the_dopant_percent": 8, "on_its_neighbours_percent": 69, "can_hold_electrons": 1}], "energies_looked_at_eV": [-1.0, 6.2]}, "TASK, a meta-GGA made for band gaps": {"k_mesh": "6×6×6, shifted off Γ", "spin": "It was started with a moment, and the array's moments are all parallel. An edge's level is the two spins' mean.", "outcome": "It gives no free carriers.", "moment_bohr_magnetons": {"cell": 2.0, "in_the_dopant's_sphere": 0.08, "in_its_neighbours'": 1.05}, "undoped_gap_eV": 2.955, "conduction_edge": {"shift_eV": 0.127, "weight_kept_percent": 96, "on_the_dopant_percent": 0.9, "split_in_the_minority_spin_between": [{"shift_eV": -0.007, "weight_percent": 61}, {"shift_eV": 0.381, "weight_percent": 35}], "minority_spin_over_majority_eV": 0.015}, "valence_edge": {"note": "It isn't well defined, since the dopant spreads its weight over levels that lie well apart.", "split_in_the_minority_spin_between": [{"shift_eV": -0.157, "weight_percent": 71}, {"shift_eV": 1.556, "weight_percent": 22}]}, "gap_between_the_cell's_filled_and_empty_bands_at_the_k_points_run_eV": 0.008, "impurity_bands_in_the_gap": [{"spin": "minority", "mean_eV": 0.68, "range_eV": [0.28, 1.56], "filled_percent": 1, "on_the_dopant_percent": 8, "on_its_neighbours_percent": 62, "can_hold_electrons": 1}, {"spin": "minority", "mean_eV": 1.24, "range_eV": [0.67, 1.56], "filled_percent": 0, "on_the_dopant_percent": 7, "on_its_neighbours_percent": 70, "can_hold_electrons": 1}], "energies_looked_at_eV": [-1.2, 6.6]}, "LAK, a meta-GGA made for gaps and bonding": {"k_mesh": "6×6×6, shifted off Γ", "spin": "It was started with a moment, and the array's moments are all parallel. An edge's level is the two spins' mean.", "outcome": "It gives no free carriers.", "moment_bohr_magnetons": {"cell": 2.0, "in_the_dopant's_sphere": 0.09, "in_its_neighbours'": 1.0}, "undoped_gap_eV": 3.008, "conduction_edge": {"shift_eV": 0.111, "weight_kept_percent": 97, "on_the_dopant_percent": 1.0, "split_in_the_minority_spin_between": [{"shift_eV": -0.017, "weight_percent": 61}, {"shift_eV": 0.34, "weight_percent": 31}], "minority_spin_over_majority_eV": 0.003}, "valence_edge": {"note": "It isn't well defined, since the dopant spreads its weight over levels that lie well apart.", "split_in_the_majority_spin_between": [{"shift_eV": -0.279, "weight_percent": 32}, {"shift_eV": 0.108, "weight_percent": 63}]}, "gap_between_the_cell's_filled_and_empty_bands_at_the_k_points_run_eV": 0.05, "impurity_bands_in_the_gap": [{"spin": "minority", "mean_eV": 0.71, "range_eV": [0.33, 1.58], "filled_percent": 1, "on_the_dopant_percent": 9, "on_its_neighbours_percent": 62, "can_hold_electrons": 1}, {"spin": "minority", "mean_eV": 1.28, "range_eV": [0.75, 1.58], "filled_percent": 0, "on_the_dopant_percent": 8, "on_its_neighbours_percent": 69, "can_hold_electrons": 1}], "energies_looked_at_eV": [-1.0, 6.6]}, "agreement": "The methods agree on the number of free carriers."}, "run_times": ["PBEsol relaxation of a doped cell in VASP, 12 runs (72 atoms): 172 to 478 s each on 8 vCPUs (AMD EPYC, Intel Xeon).", "r²SCAN relaxation of a doped cell in VASP, 3 runs (72 atoms): 753 to 1,936 s each on 32 vCPUs (AMD EPYC, Intel Xeon).", "r²SCAN relaxation of a doped cell in VASP, 2 runs (32 atoms): 274 to 411 s each on 16 vCPUs (AMD EPYC).", "r²SCAN stress of the doped cell in VASP (32 atoms): 505 s on 16 vCPUs (AMD EPYC).", "r²SCAN stress of the undoped cell in VASP (32 atoms): 356 s on 8 vCPUs (AMD EPYC).", "r²SCAN bands of the doped cell in VASP (32 atoms): 384 s on 16 vCPUs (Intel Xeon).", "r²SCAN bands of the undoped cell in VASP (32 atoms): 273 s on 16 vCPUs (AMD EPYC).", "TASK bands of the doped cell in VASP (32 atoms): 412 s on 16 vCPUs (AMD EPYC).", "TASK bands of the undoped cell in VASP (32 atoms): 195 s on 16 vCPUs (AMD EPYC).", "LAK bands of the doped cell in VASP (32 atoms): 403 s on 16 vCPUs (AMD EPYC).", "LAK bands of the undoped cell in VASP (32 atoms): 272 s on 16 vCPUs (AMD EPYC).", "HSE06 bands of the doped cell in VASP (32 atoms): 1,585 s on 32 vCPUs (Intel Xeon).", "HSE06 bands of the undoped cell in VASP (32 atoms): 853 s on 32 vCPUs (AMD EPYC)."]}